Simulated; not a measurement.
{"formula": "CeNpS3", "space_group": "Pnma", "property": "Bader charges", "method": {"name": "r²SCAN, with Bader's analysis of the density", "program": "our DFT code", "known_error": "In our tests on over 100 crystals, our DFT code's and VASP's mean charges of an element differed by 0.01 e in the median, and by about 0.3 e at most, in perchlorates, where our DFT code's match a calculation with all the electrons."}, "notes": ["A Bader charge is not an oxidation state: in a salt it's usually smaller, and in an alloy it also counts how the atoms share the space.", "Our own script averages the atoms' charges, and gives any maximum of the density on a bond between two like atoms of a non-metal or metalloid to those atoms.", "The values leave out spin–orbit coupling.", "The remaining notes are on the crystal's structure and ground state.", "r²SCAN leaves the 4f electron of trivalent Ce at the Fermi level, which can make an insulator a metal. A partly filled 4f shell has several states in r²SCAN, and a calculation can end in one that is up to 0.1 eV per atom above the lowest.", "A partly filled 5f shell has several states in r²SCAN, and a calculation can end in one that is up to 0.1 eV per atom above the lowest, with another gap and another ranking of the magnetic orders.", "The ground state's moments on neptunium are the spins alone, without the orbital moments that spin–orbit coupling brings. The real moments on neptunium, and their order, may be quite different, or they may vanish.", "r²SCAN puts the filled 5f levels of neptunium too high and the empty ones too low, so the real gap may be much wider than r²SCAN's.", "r²SCAN can choose the wrong magnetic order, or give one to a crystal that really has none."], "caution": "The crystal's structure or ground state is in some doubt; see the notes after the results.", "structure": {"cell": {"a": 7.534, "b": 4.078, "c": 15.5}, "sites": [["Ce", "4c", 0.1388, 0.25, 0.2051], ["Np", "4c", 0.2644, 0.25, 0.9569], ["S", "4c", 0.0111, 0.25, 0.3932], ["S", "4c", 0.1499, 0.25, 0.7815], ["S", "4c", 0.3743, 0.25, 0.5651]], "relaxed_in": "r²SCAN", "starting_structure": "a calculated one from the Alexandria database"}, "values": {"mean_charges_e": {"Ce": 1.87, "Np": 1.89, "S": -1.25}, "mean_basin_volumes_Å3": {"Ce": 19.8, "Np": 20.6, "S": 26.2}}, "ground_state": {"method": "r²SCAN", "program": "our DFT code", "energy_above_hull_meV_per_atom": 5, "magnetic_order": "antiferromagnetic", "kind_of_order_is_decided_in_this_method": false}, "notes_on_the_results": {"notes": ["The remaining notes are on the crystal's structure and ground state.", "The magnetic order is undecided, since the lowest states are too close to rank with confidence.", "In its magnetic order, a distortion shifts atoms by up to 0.01 Å, which is averaged out in the structure that is given."]}, "run_times": {"this_property": ["Our DFT code, r²SCAN single point with Bader charges (40 atoms, 48 k-points, spin-polarised): 54 min on 16 vCPUs (Intel Xeon)."]}}